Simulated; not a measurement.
{"formula": "AgTaO3", "space_group": "R3c", "property": "the gap in a hybrid whose share of exact exchange follows the crystal's screening", "method": {"name": "a dielectric-dependent hybrid, starting from the crystal as relaxed in r²SCAN", "program": "dft", "run_in": "DD-r²SCANH with spin–orbit coupling", "in_general": "DD-r²SCANH is r²SCAN with a share 1/ε∞ of exact exchange at every range. Elements beyond Ni bring spin–orbit coupling, except beside some lanthanides. Zero-point motion, narrowing wide gaps by up to 1 eV, is omitted. Allowing for both, over 39 solids (Riemelmoser et al., 2026, Nat. Commun. 17, 8323) its mean error was 0.1 eV for gaps under 4.5 eV and 0.4 above. HSE06 rivals it only below 2 eV. The DFT code gives the permittivity and the levels, and our own scripts find the band edges among them.", "caveats": ["This hybrid has no fitted number, but its authors chose r²SCAN as its base by agreement with measured band gaps, and this crystal may have been among those compared."]}, "notes": ["The DFT code calculated the crystal as relaxed in r²SCAN, with no atom moved, in the dielectric-dependent hybrid DD-r²SCANH, which here is r²SCAN with 16.9% exact exchange at every range."], "structure": {"cell": {"a": 5.522, "c": 13.766}, "sites": [["Ag", "6a", 0, 0, 0], ["Ta", "6a", 0, 0, 0.2511], ["O", "18b", -0.0006, 0.4417, 0.4982]], "relaxed_in": "r²SCAN", "starting_structure": "a measured one from the Crystallography Open Database"}, "values": {"band_gap_by_DD-r²SCANH_in_eV": 3.72, "excess_of_the_least_direct_gap_over_the_band_gap_by_DD-r²SCANH_in_eV": 0.02, "electronic_permittivity_by_r²SCAN": 5.91}, "notes_on_the_results": {"notes": ["That share is the inverse of the electronic permittivity, which by perturbation theory in r²SCAN is 5.91, the mean of the principal values 5.89, 5.92 and 5.92.", "Band gap in DD-r²SCANH, with spin–orbit coupling: 3.72 eV, indirect, from a point near k = (0.52, 0, 0.02) to the zone-boundary point k = (0, 0.5, 1). The least direct gap is 3.74 eV, at the zone-boundary point k = (0, 0.5, 1). Without the coupling the band gap is 3.77 eV. Here k is in the reciprocal axes of the conventional cell."]}, "run_times": {"this_calculation": ["r²SCAN DFPT permittivity and Born charges with their ground state (10 atoms, 5×5×5 k-mesh, 5×5×5 k-mesh for the density and further k-points of its own for the field's response): 18 s on 16 vCPUs (Intel Xeon).", "r²SCAN-based global hybrid single point with band energies (10 atoms, 4×4×4 k-mesh, bands at 2 k-points): 21 s on 16 vCPUs (AMD EPYC).", "r²SCAN+SOC single point with band energies (10 atoms, 4×4×4 k-mesh, with a search for the band edges over many further k-points): 7 s on 16 vCPUs (AMD EPYC).", "r²SCAN-based global hybrid+SOC single point with band energies (10 atoms, 4×4×4 k-mesh, bands at 2 k-points): 90 s on 16 vCPUs (AMD EPYC).", "Together these used 36 vCPU-minutes."]}}